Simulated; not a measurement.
{"formula": "CdGa2Br2Cl2", "space_group": "C2/m", "property": "spin–orbit splittings at the band edges", "method": {"name": "r²SCAN with spin–orbit coupling", "program": "dft", "known_error": "In our tests on 11 semiconductors with no atom heavier than tellurium, r²SCAN's split-off energies were typically 5% under the measured ones (in Carrier and Wei, arXiv:cond-mat/0403409), while its gaps are usually too narrow, and its spin splittings have had only one test against measurement (Sakano et al., arXiv:1205.3005)."}, "notes": ["The bands, and so the gap, were made self-consistent with spin–orbit coupling, with no atom moved.", "The crystal has an inversion, which with time reversal keeps every level twofold, so no band's spins are split.", "Coordinates of k are in the reciprocal axes of the conventional cell.", "The remaining notes are on the crystal's structure and ground state.", "The gap of a halide in r²SCAN+rVV10 is typically 25 to 35% too narrow, by our tests."], "values": {"r²SCAN_gap_without_the_coupling_eV": 2.82, "r²SCAN_gap_with_the_coupling_eV": 2.82, "valence_top_at": "near k = (0.67, 0, 0)", "conduction_bottom_at": "near k = (0, 0.33, 0)", "valence_spin_splitting_meV": 0, "valence_spin_splitting_coefficient_α_eV_Å": 0, "conduction_spin_splitting_meV": 0, "conduction_spin_splitting_coefficient_α_eV_Å": 0}, "structure": {"cell": {"a": 14.002, "b": 3.966, "c": 8.045, "beta": 119.95}, "sites": [["Cd", "2a", 0, 0, 0], ["Ga", "4i", 0.1344, 0, 0.5571], ["Br", "4i", 0.4514, 0, 0.1849], ["Cl", "4i", 0.2069, 0, 0.2904]], "relaxed_in": "r²SCAN+rVV10", "starting_structure": "a calculated one from the Alexandria database"}, "ground_state": {"method": "r²SCAN+rVV10", "program": "dft", "energy_above_hull_meV_per_atom": 115, "magnetic_order": "none"}, "notes_on_the_results": {"notes": ["Without the coupling, neither edge is a threefold level that lies clear of the other bands, so no split-off energy is given."]}, "run_times": {"this_property": ["r²SCAN single point, 2 runs (7 atoms): 9 s (48 k-points) and 14 s (200 k-points) on 4 vCPUs (Intel Xeon).", "r²SCAN single point with band energies, 2 runs (7 atoms, 48 k-points): 12 s (bands at 54 k-points) and 25 s (bands at 107 k-points) on 4 vCPUs (Intel Xeon).", "r²SCAN+SOC single point with band energies (7 atoms, 48 k-points, with a search for the band edges over many further k-points): 12 s on 16 vCPUs (Intel Xeon).", "Together these used 7.2 vCPU-minutes."]}}